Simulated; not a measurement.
{"title": "Electromigration: the electrons' wind on dissolved Pd as it jumps into a vacancy of Mo", "method": "Plane-wave PAW DFT, at 570 eV with a Fermi–Dirac smearing of 0.1 eV and no spin–orbit coupling, in a cell of 64 sites at the cold lattice. r²SCAN relaxed this named jump's ends, from shaken starts, and its path, by a nudged elastic band of five images, and searched its start and top for lower electronic states. Other routes through the crystal weren't searched here. On a spline through that band, and with no further relaxation, 9 images (half of them by symmetry) gave self-consistent Hamiltonians on 5×5×5 k-points, which the program projected on s, p and d orbitals on 2×2×2. The highest energy is that of a parabola through the top three. The wind is from our own script, and not from that program. It sets each Hamiltonian into the infinite crystal, solves for the scattered waves at the Fermi level (broadened by 0.06 eV) to all orders, fills them as a current would with one relaxation time for all, and sums their work on the atom and its yielding neighbours. Between images it interpolates the Hamiltonians by a cubic, and takes more points of that wherever the force peaks. PBEsol, RPBE and LAK take the same path, scaled to each one's own volume of the crystal, and start from the same spin state. This is a jump in the bulk, whereas atoms in a thin line mostly move along its boundaries and faces. LAK's energies aren't given.", "our tests": "From cells of 64 sites to ones of 108 or 125, r²SCAN's K changed by 1 to 11% for the own atoms of Al, Cu and Mo, by 9 µΩ·cm (over half of a value near zero) for Rh's, and by 40% for Ni in NiAl. From about 100 sites to twice as many, it changed by 7% for that jump and by 4% for one of Al in CuAl2. Twice as many images changed it by 2% or less for Mn in Cu and Nb in Al3Nb, by 3 and 12 µΩ·cm (17% and nearly all, of values near zero) for Ir in IrAl and Rh in RhSi, and by 6 to 48% for Co in Cu, Rh, Ir, W and Co2Si, whose electronic state seems to switch on the way. A band of 11 images changed it by at most 5% in five crooked jumps, and twice the broadening raised Mo's by 11%. On unrelaxed jumps in PBEsol, a rough second route through the program's own linear response gave the force at the top within about 15% in Cu and Al and 35% in Mo. The single relaxation time is untested, and matters most where electrons and holes nearly cancel.", "lab check": "This method missed its lab check. Against 14 firmly measured effective charges times resistivities, nearly all in noble or simple metals, the main method had the wrong sign in 1 (sodium, whose cold cell distorted), and erred by a factor of 1.7 on average, with a wrong sign counted as tenfold. Against 14 less certain ones it had the wrong sign in 4, and the factor was 3.3. In transition metals its sign was wrong in 3 of 4. Most measurements include the direct force, and laboratories differ severalfold. We found none for Ru, Mo, Rh, Ir, W or a compound.", "host": {"formula": "Mo", "structure": "bcc", "space group": "Im-3m (229)", "a, b and c in r²SCAN, Å": [3.151, 3.151, 3.151]}, "jump": {"sites": "from the Mo site to another", "length, Å": 2.73, "in units of a, b and c": [0.5, 0.5, 0.5]}, "result": {"about": "K is the current's work over the whole jump, divided by the jump's length, the charge e and the current density. It's negative where the atom is pushed along the electrons' flow, towards the anode, and K over the metal's resistivity is the wind's part of this jump's effective charge Z*. The field's direct force isn't in it. An element's measured Z* combines all the jumps that carry it through the crystal, and a solute's also has the flow of vacancies around it.", "the wind's coefficient K, in µΩ·cm, for a current along the jump": {"r²SCAN": -145, "PBEsol": -132, "RPBE": -138, "LAK": -164}, "K with the Fermi level 0.05 eV lower and higher, in r²SCAN": [-153, -135], "direction": "As calculated, with the current along the jump, the wind pushes it along the electrons' flow in each method, and their range is 22% of their mean. K's real sign may be the opposite, since this method often had the wrong sign against the few, uncertain measurements in transition metals.", "the size of its mean force at 10 MA/cm², in r²SCAN, eV/µm": 0.14, "the highest energy over the start, with no current, eV": {"r²SCAN": 0.83, "PBEsol": 0.74, "RPBE": 0.67}, "rates": {"about": "The common logarithm of (kT/h) exp(−E/kT), per second, for this jump once the vacancy is there, with the highest energy as E. The prefactor is assumed, so it may be a power of ten or two off. In our tests, larger cells changed such barriers by up to 7%, or by up to about 2.5 powers of ten at 105 °C.", "105 °C": {"r²SCAN": 1.8, "PBEsol": 3.0, "RPBE": 4.0}, "400 °C": {"r²SCAN": 6.9, "PBEsol": 7.6, "RPBE": 8.1}}}, "along the path, in r²SCAN": {"the atom's progress along the jump at each image, Å": [0.14, 0.44, 0.74, 1.05, 1.36, 1.68, 1.98, 2.29, 2.59], "energy at each image, eV": [0.0, 0.1, 0.37, 0.68, 0.83, 0.68, 0.37, 0.1, 0.0], "K in each stretch between images, µΩ·cm": [-241, -221, -103, -84, -84, -103, -221, -241], "its nearest atoms in r²SCAN, Å": {"at the start": ["3 Mo at 2.73", "1 Mo at 2.79", "2 Mo at 2.80", "1 Mo at 2.89", "3 Mo at 3.01", "3 Mo at 3.20"], "at the top": ["6 Mo at 2.68"]}, "the whole defect's resistivity, µΩ·cm per at.%": {"by our script, with Ziman's formula, along the jump": {"at the start": 8.96, "at the middle image": 11.7}, "at the start, as a mean over directions": {"by that formula": 9.94, "by the program's own solver, in r²SCAN": 9.16}}}, "series": ["The electrons' wind on dissolved Pd in conductors for wiring", "The electrons' wind on atoms that jump 2.73 Å into a vacancy of Mo"], "structures, in r²SCAN": {"crystal": {"primitive vectors, Å": [[-1.5755, 1.5755, 1.5755], [1.5755, -1.5755, 1.5755], [1.5755, 1.5755, -1.5755]], "atoms, Å": ["Mo 0 0 0"], "supercell, in primitive vectors": [[4, 0, 0], [0, 4, 0], [0, 0, 4]]}, "the jump's two sites, Å": [[0.0, 0.0, 0.0], [1.5755, 1.5755, 1.5755]], "the atom and its nearest at the start, from its first site": ["Pd 0.079 0.078 0.079", "Mo 1.608 1.608 -1.591", "Mo 1.608 -1.593 1.609", "Mo -1.59 1.609 1.608", "Mo 1.6 -1.579 -1.58", "Mo -1.582 -1.581 1.6", "Mo -1.581 1.601 -1.581", "Mo -1.589 -1.59 -1.589", "Mo 3.086 0.024 0.024", "Mo 0.024 0.023 3.088", "Mo 0.023 3.088 0.022", "Mo -0.003 -3.115 -0.003", "Mo -3.115 -0.002 -0.004", "Mo -0.003 -0.002 -3.116", "Mo -0.006 3.137 3.137", "Mo 3.138 3.138 -0.005", "Mo 3.139 -0.006 3.138"], "the atom and its nearest at the top, from its first site": ["Pd 0.788 0.788 0.788", "Mo 1.597 1.598 -1.633", "Mo 1.6 -1.631 1.601", "Mo 3.208 -0.022 -0.024", "Mo -1.633 1.598 1.599", "Mo -0.025 3.207 -0.026", "Mo -0.021 -0.023 3.209", "Mo 1.548 -1.519 -1.517", "Mo 0.027 3.094 3.093", "Mo -1.522 1.55 -1.52", "Mo -1.522 -1.523 1.548", "Mo 3.097 3.098 0.027", "Mo 3.098 0.026 3.096", "Mo 1.578 1.576 4.698", "Mo 0 -3.123 0", "Mo -0.002 0 -3.122", "Mo -3.123 -0.001 -0.003", "Mo 1.576 4.699 1.576", "Mo 4.699 1.576 1.579", "Mo 3.16 3.159 3.162", "Mo -1.585 -1.583 -1.586"]}, "run_times": ["r²SCAN relaxation of the perfect crystal (1 atoms): 5 s on 8 vCPUs (AMD EPYC).", "r²SCAN relaxations and nudged elastic band in the DFT code (63 atoms): 2,952 s on 16 vCPUs (AMD EPYC).", "r²SCAN single points along a jump, with their models in local orbitals, in the DFT code (63 atoms): 1,165 s on 16 vCPUs (Intel Xeon 6975P-C).", "PBEsol stresses of the perfect crystal, for its volume, in the DFT code (1 atoms): 10 s on 8 vCPUs (AMD EPYC).", "PBEsol single points along a jump, with their models in local orbitals, in the DFT code (63 atoms): 1,789 s on 16 vCPUs (Intel Xeon Platinum 8259CL).", "RPBE stresses of the perfect crystal, for its volume, in the DFT code (1 atoms): 6 s on 8 vCPUs (AMD EPYC).", "RPBE single points along a jump, with their models in local orbitals, in the DFT code (63 atoms): 1,145 s on 16 vCPUs (Intel Xeon).", "LAK stresses of the perfect crystal, for its volume, in the DFT code (1 atoms): 7 s on 8 vCPUs (AMD EPYC).", "LAK single points along a jump, with their models in local orbitals, in the DFT code (63 atoms): 1,348 s on 16 vCPUs (Intel Xeon 6975P-C).", "r²SCAN residual resistivity in the DFT code (63 atoms): 149 s on 16 vCPUs (Intel Xeon)."]}